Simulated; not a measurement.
{"formula": "EuV2PoO8", "space_group": "I-4m2", "property": "electric field gradients and quadrupole couplings", "method": {"name": "r²SCAN", "program": "dft", "known_error": "In our tests on 74 crystals, none a known magnet or with a U, 83 quadrupole couplings lay typically 10% from the measured ones, but small ones can be far off, and in four salts with nearly degenerate d orbitals Fe's Mössbauer splittings were mostly 1.6 to 3 times too large."}, "notes": ["The gradients are for atoms at rest. Vzz is the tensor's principal value of largest size. A coupling is the size of eQVzz/h, for the isotope's tabulated quadrupole moment Q (Stone, IAEA, INDC(NDS)-0833, 2021). A site's number counts its element's sites in the structure's order.", "Spin–orbit coupling is left out, which can move the gradients at and beside Eu and Po. In our tests it moved some heavy elements' by next to nothing, and Bi's in Bi₂Se₃ by over half.", "We haven't compared a gradient at Po with measurement, so the known error doesn't cover it.", "The gradients are those of the magnetic state, whose order, uneven filling of the orbitals or slight distortion can give a site a gradient or an asymmetry that the structure's symmetry forbids. Where it makes a site's atoms differ, the largest is given. An NQR line leaves out the hyperfine field of that order, which would split it.", "The remaining notes are on the crystal's structure and ground state.", "One compound that might be among its lowest competing phases, V₂Po₄O₉ (structure by analogy, space group Pnma, with 120 atoms in its primitive cell), went uncalculated, so the energy above the hull may be too low.", "Nearly all the compounds of Po from which the hull is built are copies of like elements' compounds, so a missing competing phase is likelier than usual.", "r²SCAN puts Eu's filled 4f levels too high, which narrows the gap of a compound of divalent Eu or closes it, and its volume can be 5% too small. It also binds trivalent Eu too weakly, by about 0.6 eV for each Eu atom beyond its usual error, in our test against measurement.", "Beside the open 4f shell of trivalent Ce, Eu or Yb, the gap in r²SCAN usually opens at the 4f levels, and was 4 to 8 times too narrow in our tests on five oxides.", "With spin–orbit coupling a gap in r²SCAN is usually too narrow, so it needn't be nearer the real one than the gap without.", "r²SCAN can choose the wrong magnetic order, or give one to a crystal that really has none."], "caution": "The crystal's structure or ground state is in some doubt; see the notes after the results.", "structure": {"cell": {"a": 7.253, "c": 6.347}, "sites": [["Eu", "2a", 0, 0, 0], ["V", "2b", 0, 0, 0.5], ["V", "2c", 0, 0.5, 0.25], ["Po", "2d", 0, 0.5, 0.75], ["O", "8i", 0.1882, 0, 0.3337], ["O", "8i", 0.3234, 0, 0.9312]], "relaxed_in": "r²SCAN", "starting_structure": "a guess, made by putting other elements into another crystal's structure, with its cell estimated from like compounds, by learned potentials and a fit to DFT's volumes"}, "values": {"sites": {"Eu": {"Vzz_1e21_V_per_m2": null}, "V1": {"Vzz_1e21_V_per_m2": -2.16, "asymmetry": 0.0, "Vzz_axis": "along c", "isotope": "51V", "quadrupole_coupling_size_MHz": 2.72, "highest_NQR_line_MHz": 0.583}, "V2": {"Vzz_1e21_V_per_m2": -7.7, "asymmetry": 0.0, "Vzz_axis": "along c", "isotope": "51V", "quadrupole_coupling_size_MHz": 9.68, "highest_NQR_line_MHz": 2.07}, "Po": {"Vzz_1e21_V_per_m2": -1.91, "asymmetry": 0.0}, "O1": {"Vzz_1e21_V_per_m2": 4.98, "asymmetry": 0.15, "isotope": "17O", "quadrupole_coupling_size_MHz": 3.08, "highest_NQR_line_MHz": 0.92}, "O2": {"Vzz_1e21_V_per_m2": 3.65, "asymmetry": 0.59, "isotope": "17O", "quadrupole_coupling_size_MHz": 2.26, "highest_NQR_line_MHz": 0.639}}}, "ground_state": {"method": "r²SCAN", "program": "dft", "energy_above_hull_meV_per_atom": 11, "magnetic_order": "ferromagnetic"}, "notes_on_the_results": {"notes": ["In 10²¹ V/m², Vzz comes out as +12.8 (asymmetry 0.00) at Eu. That isn't given as a value, since the f shell isn't half full, and this calculation can't be relied on for which of its orbitals are filled.", "By Löwdin's projections, V1's d orbitals hold 3.29 electrons, and dxy + dx²−y² − (dxz + dyz)/2 − dz² is −0.07, with z along the axis of Vzz; V2's d orbitals hold 3.27 electrons, and dxy + dx²−y² − (dxz + dyz)/2 − dz² is −0.11, with z along the axis of Vzz. These counts move charge from anions to cations, so they compare only between sites with like neighbours, and to about 0.03 electron. A positive imbalance makes Vzz more positive, but uneven p orbitals, which aren't counted, often outweigh it.", "The remaining notes are on the crystal's structure and ground state.", "Its Eu has a moment of about 6 μB, which marks it as trivalent, or nearly so. The real trivalent ion has no moment in its ground state, since its orbital moment, which is left out here, cancels its spin. r²SCAN also puts its one empty majority-spin 4f level at or just above the Fermi level, which closes any real gap or makes it far too narrow."]}, "run_times": {"this_property": ["r²SCAN single point with electric field gradients (12 atoms, 8×8×8 k-mesh, spin-polarised): 43 s on 16 vCPUs (Intel Xeon).", "r²SCAN single point (12 atoms, 8×8×8 k-mesh, spin-polarised): 58 s on 16 vCPUs (Intel Xeon).", "Together these used 27 vCPU-minutes."]}}